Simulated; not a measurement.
{"formula": "Ni3InTe2", "space_group": "I4/mmm", "property": "magnetic moments under pressure", "method": {"name": "r²SCAN, from cells of slightly less and more volume with the shape and atoms relaxed, at 0 K", "program": "dft", "known_error": "In our tests of r²SCAN on three strongly magnetic metals, the net moment's fall with pressure was within 12% of the measured one in two of them, but three times too small in YFe₂, and in 29 crystals whose d ln m/d ln V was 1 or more, another meta-GGA found no magnetic order in half, and typically differed by a factor of two in the rest."}, "notes": ["The values leave out spin–orbit coupling."], "caution": "The crystal's structure or ground state is in some doubt; see the notes after the results.", "values": {"log_moment_slope_with_log_volume": 1.89, "hydrostatic_bulk_modulus_GPa": 81.0}, "structure": {"cell": {"a": 3.767, "c": 16.502}, "sites": [["Ni", "2a", 0, 0, 0], ["Ni", "4d", 0, 0.5, 0.25], ["In", "2b", 0, 0, 0.5], ["Te", "4e", 0, 0, 0.1504]], "relaxed_in": "r²SCAN", "starting_structure": "a calculated one from the Alexandria database"}, "ground_state": {"method": "r²SCAN", "program": "dft", "energy_above_hull_meV_per_atom": 91, "magnetic_order": "ferromagnetic", "kind_of_order_is_decided_in_this_method": false}, "notes_on_the_results": {"notes": ["With 2% less and more volume (steps of 0.02 in ln V), and the shape and atoms relaxed, in the same magnetic order, the pressure changes by +1.70 and −1.54 GPa, which is a bulk modulus of 81.0 GPa. Each 1% of volume changes a by 0.41% and c by 0.18%.", "The integral of the spin density's size, which is 0.21 μB per atom, changes by −3.80% when squeezed and by +3.75% when stretched, so d ln m/d ln V is 1.89. The net moment changes by −0.048 and +0.046 μB per formula unit.", "The remaining notes are on the crystal's structure and ground state.", "The magnetic order is undecided, since the lowest states are too close to rank with confidence. DFT often gives a metal weak moments that the real one lacks, so this one's may not be real."]}, "run_times": {"this_property": ["r²SCAN relaxation in a fixed cell, 5 runs (6 atoms, 800 k-points, spin-polarised): from 11 s (1 step) to 30 s (3 steps) on 16 vCPUs (Intel Xeon), summing to 85 s."]}}